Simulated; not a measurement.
{"formula": "Ca6Sn2O", "space_group": "P-3m1", "property": "elastic stiffness", "method": {"name": "r²SCAN, from the stresses under strains of about 1% with the atoms relaxed, at 0 K", "program": "dft", "known_error": "In our tests of r²SCAN on semiconductors and insulators without moments, the bulk modulus was typically 6% from the measured one (167 crystals), and the shear modulus 4%, mostly too high (57). The strained cells have tetrahedra with Blöchl's correction."}, "notes": ["The constants are the independent ones, in Voigt's notation, with x along a and y in the plane of a and b.", "The first three moduli are a polycrystal's, as Hill's means of Reuss's and Voigt's bounds, and they give the sound speeds and the Debye temperature. The hydrostatic bulk modulus is a single crystal's, in the limit of zero pressure. The minimum conductivity is Cahill's estimate of what vibrations alone would carry in the same solid fully disordered, at high temperature, and isn't the crystal's.", "An elastically stable crystal can still have unstable vibrations.", "The values leave out spin–orbit coupling."], "caution": "The crystal's structure or ground state is in some doubt; see the notes after the results.", "structure": {"cell": {"a": 6.937, "c": 5.695}, "sites": [["Ca", "6i", 0.1631, 0.8369, 0.2417], ["Sn", "2d", "1/3", "2/3", 0.7507], ["O", "1a", 0, 0, 0]], "relaxed_in": "r²SCAN", "starting_structure": "a calculated one from the Alexandria database"}, "values": {"bulk_modulus_GPa": 41.3, "shear_modulus_GPa": 29.4, "young_modulus_GPa": 71.2, "poisson_ratio": 0.21, "elastically_stable": true, "elastic_constants_GPa": {"C11": 91.6, "C12": 20.0, "C13": 13.8, "C33": 93.3, "C44": 20.6, "C14": 0.3}, "density_g_per_cm3": 3.46, "hydrostatic_bulk_modulus_GPa": 41.3, "bulk_modulus_bounds_GPa": [41.3, 41.3], "shear_modulus_bounds_GPa": [28.1, 30.7], "universal_anisotropy_index": 0.46, "bulk_over_shear_modulus": 1.41, "young_moduli_along_x_y_z_GPa": [86.0, 86.0, 89.9], "linear_compressibilities_along_x_y_z_per_TPa": [7.93, 7.93, 8.37], "longitudinal_sound_speed_km_per_s": 4.83, "transverse_sound_speed_km_per_s": 2.92, "mean_sound_speed_km_per_s": 3.22, "debye_temperature_K": 322, "minimum_lattice_thermal_conductivity_W_per_m_K": 0.67}, "ground_state": {"method": "r²SCAN", "program": "dft", "energy_above_hull_meV_per_atom": 62, "magnetic_order": "none"}, "notes_on_the_results": {"notes": ["The remaining notes are on the crystal's structure and ground state.", "Another structure of this formula, one from Alexandria in space group Fm-3m, lies 32 meV per atom below the crystal.", "In r²SCAN, a gap as narrow as this crystal's is often half the real one, or less."]}, "run_times": {"this_property": ["r²SCAN relaxation in a fixed cell for the elastic constants, 4 runs (9 atoms, 1,200 k-points): from 32 s to 51 s (both of those: 4 steps) on 16 vCPUs (Intel Xeon), summing to 2.9 min."]}}